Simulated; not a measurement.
{"formula": "Mg2Cd3Se5", "space_group": "I-4m2", "property": "point defect", "of": {"defect": "Li on Mg's site"}, "method": {"name": "HSE06 supercell at one k-point, with the atoms held where r²SCAN+rVV10 left them after a search in PBEsol, and corrected for its size", "program": "VASP 6.6.1, with our DFT code for the band gap and the permittivities, and pydefect 0.10.1 for the correction", "known_error": "Only two deep acceptors' levels were checked, which were 0.06 and 0.13 eV deeper than measured; it binds localised holes less deeply than our study in r²SCAN, by up to 2 eV in the widest gaps."}, "notes": ["Charges from +1 to −1 were calculated, in a supercell of 50 atoms whose images lie 9.6 Å apart. There, at one mean-value k-point, away from Γ, VASP relaxed ten defect structures with PBEsol, and then, with r²SCAN+rVV10, the best at each charge that the defect held. A relaxation stops, often at its first step in the second functional, once it is predicted to gain under 4 meV more in the first or 8 meV in the second, and that gain is counted. One that runs out of steps may have up to 50 meV left. The size correction (after Kumagai and Oba) uses a static permittivity of 8.2 to 8.4 by axis.", "This Li has no valence electron left to give once the defect's charge is −1, so at +1 the further holes are on the host's atoms. Only the nearest neighbours are listed, so longer bonds may be left out.", "The remaining notes are on the crystal's structure and ground state.", "The gap in r²SCAN+rVV10 is typically 20 to 30% too narrow, by our tests."], "caution": "Some of these results are doubtful; see the notes after them.", "structure": {"cell": {"a": 4.272, "c": 30.034}, "sites": [["Mg", "4e", 0, 0, 0.4008], ["Cd", "2a", 0, 0, 0], ["Cd", "4e", 0, 0, 0.1984], ["Se", "2c", 0, 0.5, 0.25], ["Se", "4f", 0, 0.5, 0.0518], ["Se", "4f", 0, 0.5, 0.6466]], "relaxed_in": "r²SCAN+rVV10", "starting_structure": "a calculated one, made by putting other elements into a structure from the Materials Project or the Crystallography Open Database and relaxing it with the learned potential PET-OMat"}, "values": {"host_band_gap_eV": 2.25, "stable_charges": null, "transition_levels": [{"charges": "+1/-1", "above_valence_band_eV": null, "below_conduction_band_eV": null}]}, "ground_state": {"method": "r²SCAN+rVV10", "program": "our DFT code", "energy_above_hull_meV_per_atom": 12, "magnetic_order": "none"}, "notes_on_the_results": {"notes": ["VASP then ran HSE06 on three of the defect's structures and on the perfect cell, with the atoms held. Those are the states that were stable in r²SCAN or might become so, and the hybrid hasn't tested any other charge. The valence-band top is the perfect cell's highest level, moved by r²SCAN's step from its k-point to the true top, and the gap of 2.3 eV is HSE06's by our DFT code.", "As the Fermi level rises through the gap, the defect's charge seems to go from +1 to −1. (+1/−1) isn't settled: at a charge of 0, the study in r²SCAN, with self-interaction taken out, traps its hole, and the hybrid binds it less than that study does, and by under 0.6 eV if at all, on a structure from that study. Whatever that state's energy, the charges +1 and −1 cross 0.36 eV above the valence-band top and 1.89 eV below the conduction-band bottom, so the acceptor level is at least that deep. The charge of +1 may not be stable at all, since the state at a charge of 0 may lie lower.", "Counting from the valence-band top, the study from r²SCAN+rVV10's energies, in the same gap, has (0/−1) at 0.40 eV. That study's energy at a charge of 0 isn't plain r²SCAN's, whose self-interaction tends to spread a carrier. The trapped hole's energy is taken from its orbital, as calculated in the same structure without that carrier.", "At a charge of −1, it has 4 Se at 2.52 Å, where Mg had 4 Se at 2.57 Å. At a charge of +1, it has 4 Se at 2.40 to 2.55 Å, where Mg had 4 Se at 2.57 Å, and lies 0.5 Å off the site, and 2 Se atoms have moved 0.9 Å off their sites, and two Se have formed a bond of 2.43 Å.", "With self-interaction taken out, the study in r²SCAN traps a hole 0.40 eV from the valence-band top, at a charge of 0. Methods can differ by half an eV or more on such a carrier, even on one structure.", "These further numbers aren't settled. A state at a charge of 0 isn't counted, since a carrier is bound less than in r²SCAN with its self-interaction taken out. If it is counted, then by HSE06's own states, at +1, 0 and −1, the metastable (0/−1) lies 0.09 eV above the valence-band top.", "No starting structure put a second hole into the first one's distortion, so a state with two may lie lower than any here, which would deepen its level or add one."]}, "run_times": {"this_property": ["Our DFT code, r²SCAN single point, 2 runs (10 atoms): 13 s (49 k-points) and 19 s (144 k-points) on 4 vCPUs (AMD EPYC).", "Our DFT code, r²SCAN single point with band energies, 2 runs (10 atoms, 49 k-points): 12 s (bands at 3 k-points) and 20 s (bands at 33 k-points) on 4 vCPUs (AMD EPYC).", "Our DFT code, HSE06 single point (10 atoms, 49 k-points): 53 s on 16 vCPUs (AMD EPYC).", "Our DFT code, r²SCAN single point with band energies (10 atoms, 81 k-points, bands at 4 k-points): 10 s on 4 vCPUs (Intel Xeon 6975P-C).", "Our DFT code, r²SCAN DFPT Γ-point phonons, permittivity and Born charges with their ground state (10 atoms, 81 k-points, further k-points of its own for the field's response): 3.2 min on 4 vCPUs (Intel Xeon 6975P-C).", "pydefect, finite-size charge corrections, 17 runs: 2 to 4 s each on 4 vCPUs (AMD EPYC), summing to 45 s.", "Its runs, timed or not, include those on the perfect crystal, and the semilocal search for the defect's structures."]}}